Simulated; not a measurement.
{"formula": "CsPuRuO6", "space_group": "P-1", "property": "a calculation that gave no result", "of": {"calculation": "an absorption spectrum", "settings": {"gap": "HSE06", "wavelength": 589, "thickness": 500}}, "method": {"name": "an absorption spectrum, for the crystal as relaxed in r²SCAN", "program": "dft"}, "notes": ["The remaining notes are on the crystal's structure and ground state.", "The crystal's structure is within 0.1 Å of space group C2/m.", "A partly filled 5f shell has several states in r²SCAN, and a calculation can end in one that is up to 0.1 eV per atom above the lowest, with another gap and another ranking of the magnetic orders. An order of the 5f electrons can distort a crystal far more here than it really does: in our tests it strained a cubic one by 3.5%.", "The ground state's two gaps alone don't show whether spin–orbit coupling has inverted the bands.", "The magnetic orders were compared without spin–orbit coupling, which is strong on Ru, and can change which is lowest.", "r²SCAN can choose the wrong magnetic order, or give one to a crystal that really has none."], "caution": "The crystal's structure or ground state is in some doubt; see the notes after the results.", "structure": {"cell": {"a": 7.229, "b": 7.434, "c": 7.506, "alpha": 62.65, "beta": 61.34, "gamma": 60.96}, "sites": [["Cs", "2i", 0.391, 0.3523, 0.8651], ["Pu", "1a", 0, 0, 0], ["Pu", "1g", 0, 0.5, 0.5], ["Ru", "1b", 0, 0, 0.5], ["Ru", "1f", 0.5, 0, 0.5], ["O", "2i", 0.0736, 0.6932, 0.1521], ["O", "2i", 0.077, 0.6893, 0.5515], ["O", "2i", 0.0811, 0.0505, 0.2011], ["O", "2i", 0.2968, 0.9502, 0.4553], ["O", "2i", 0.3179, 0.3108, 0.4488], ["O", "2i", 0.3374, 0.9439, 0.7981]], "relaxed_in": "r²SCAN", "starting_structure": "a calculated one from the Alexandria database"}, "ground_state": {"method": "r²SCAN", "program": "dft", "energy_above_hull_meV_per_atom": 36, "magnetic_order": "ferrimagnetic"}, "notes_on_the_results": {"notes": ["The electrons settled in another state when the spectrum was calculated.", "The remaining notes are on the crystal's structure and ground state.", "The crystal's relaxation began in space group Imma with 18 atoms in the primitive cell, and didn't keep that symmetry.", "The ground state's moments on plutonium are the spins alone, without the orbital moments that spin–orbit coupling brings. The real moments on plutonium, and their order, may be quite different, or they may vanish.", "Without a U, the gap in r²SCAN of a compound with moments on an open d shell can be several times too narrow."]}, "run_times": {"this_calculation": ["r²SCAN single point with independent-particle optics (18 atoms, 5×5×5 k-mesh, 1 k-point for the optics, 56 empty bands, spin-polarised): 7.6 min on 16 vCPUs (Intel Xeon)."]}}